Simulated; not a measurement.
{"formula": "Ti6Ir2N", "space_group": "C2/m", "property": "electric field gradients and quadrupole couplings", "method": {"name": "r²SCAN", "program": "dft", "known_error": "These runs use's own PAW data, which differ from the ground state's."}, "notes": ["The gradients are for atoms at rest. Vzz is the tensor's principal value of largest size. A coupling is the size of eQVzz/h, for the isotope's tabulated quadrupole moment Q (Stone, IAEA, INDC(NDS)-0833, 2021). A site's number counts its element's sites in the structure's order.", "Spin–orbit coupling is left out, which can move the gradients at and beside Ir. In our tests it moved some heavy elements' by next to nothing, and Bi's in Bi₂Se₃ by over half."], "caution": "Some of these results are doubtful; see the notes after them.", "values": {"sites": {"Ti1": {"Vzz_1e21_V_per_m2": -2.16, "asymmetry": 0.59, "isotope": "49Ti", "quadrupole_coupling_size_MHz": 12.9, "highest_NQR_line_MHz": 2.66}, "Ti2": {"Vzz_1e21_V_per_m2": -2.18, "asymmetry": 0.26, "isotope": "49Ti", "quadrupole_coupling_size_MHz": 13.0, "highest_NQR_line_MHz": 2.77}, "Ir": {"Vzz_1e21_V_per_m2": 8.71, "asymmetry": 0.67, "Vzz_axis": "towards a neighbouring Ti", "isotope": "191Ir", "quadrupole_coupling_size_MHz": 172, "highest_NQR_line_MHz": 92.2}, "N": {"Vzz_1e21_V_per_m2": 0.23, "asymmetry": 0.24, "isotope": "14N", "quadrupole_coupling_size_MHz": 0.116, "highest_NQR_line_MHz": 0.093}}}, "structure": {"cell": {"a": 9.945, "b": 5.715, "c": 5.795, "beta": 125.5}, "sites": [["Ti", "4i", 0.2493, 0, 0.1746], ["Ti", "8j", 0.0419, 0.2475, 0.2902], ["Ir", "4i", 0.247, 0, 0.7444], ["N", "2a", 0, 0, 0]], "relaxed_in": "r²SCAN", "starting_structure": "a guess, made by putting other elements into a known structure and scaling its cell"}, "ground_state": {"method": "r²SCAN", "program": "dft", "energy_above_hull_meV_per_atom": 83, "magnetic_order": "none"}, "notes_on_the_results": {"notes": ["By Löwdin's projections in the DFT code, Ir's d orbitals hold 7.96 electrons, and dxy + dx²−y² − (dxz + dyz)/2 − dz² is −0.02, with z along the axis of Vzz. These counts move charge from anions to cations, so they compare only between sites with like neighbours, and to about 0.03 electron. A positive imbalance makes Vzz more positive, but uneven p orbitals, which aren't counted, often outweigh it.", "The gradient at Ir is less sure than the known error says.", "At Ti1, Ti2 and N, a coarser mesh of k-points may change the gradient by up to a quarter, or by 0.04 × 10²¹ V/m² where it is small.", "The remaining notes are on the crystal's structure and ground state.", "The crystal's relaxation began in space group P2_1/c with 18 atoms in the primitive cell, and ended within 0.03 Å of the higher symmetry of space group C2/m."]}, "run_times": {"this_property": ["r²SCAN single point with electric field gradients (9 atoms, 14×14×14 k-mesh): 70 s on 16 vCPUs (Intel Xeon).", "r²SCAN single point with electric field gradients on a coarser k-mesh as a check (9 atoms, 11×11×11 k-mesh): 2.7 min on 4 vCPUs (Intel Xeon).", "r²SCAN single point (9 atoms, 700 k-points): 14 s on 16 vCPUs (AMD EPYC).", "Together these used 33 vCPU-minutes."]}}